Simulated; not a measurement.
{"formula": "LaIrPN", "space_group": "P4/nmm", "property": "Mössbauer parameters", "of": {"nucleus": "193Ir"}, "method": {"name": "r²SCAN", "program": "dft", "known_error": "These runs use's own PAW data, which differ from the ground state's."}, "notes": ["Spin–orbit coupling is left out, which can move the gradients at and beside Ir. In our tests it moved some heavy elements' by next to nothing, and Bi's in Bi₂Se₃ by over half."], "structure": {"origin_choice": 2, "cell": {"a": 3.931, "c": 8.224}, "sites": [["La", "2c", 0.25, 0.25, 0.3349], ["Ir", "2a", 0.75, 0.25, 0], ["P", "2c", 0.25, 0.25, 0.84], ["N", "2c", 0.25, 0.25, 0.6367]], "relaxed_in": "r²SCAN", "starting_structure": "a calculated one from the Alexandria database"}, "values": {"sites": {"Ir": {"isomer_shift_mm_per_s": -0.79, "quadrupole_splitting_mm_per_s": -3.65, "Vzz_1e21_V_per_m2": -23.6, "asymmetry": 0, "Vzz_axis": "along c"}}}, "ground_state": {"method": "r²SCAN", "program": "dft", "energy_above_hull_meV_per_atom": 0, "magnetic_order": "none"}, "notes_on_the_results": {"notes": ["The parameters are for atoms at rest. Velocities are for the γ ray of 73 keV. The splitting has the sign of eQVzz, for the ground level's tabulated quadrupole moment Q of +751 mb (Stone, IAEA, INDC(NDS)-0833, 2021).", "By Löwdin's projections in the DFT code, Ir's d orbitals hold 8.06 electrons, and dxy + dx²−y² − (dxz + dyz)/2 − dz² is −0.13, with z along the axis of Vzz. These counts move charge from anions to cations, so they compare only between sites with like neighbours, and to about 0.03 electron. A positive imbalance makes Vzz more positive, but uneven p orbitals, which aren't counted, often outweigh it.", "The isomer shift is against Ir metal, from the density at the nucleus by a straight line that is fitted to the measured shifts of 7 sites. So few sites make the known error itself unsure, and five of them are complex ions, which we calculated in salts of our own choice."]}, "run_times": {"this_property": ["r²SCAN single point with electric field gradients (8 atoms, 3,150 k-points): 65 s on 4 vCPUs (Intel Xeon).", "r²SCAN single point with electric field gradients on a coarser k-mesh as a check (8 atoms, 1,440 k-points): 25 s on 4 vCPUs (Intel Xeon).", "r²SCAN single point (8 atoms, 648 k-points): 20 s on 4 vCPUs (AMD EPYC).", "Together these used 7.3 vCPU-minutes."]}}